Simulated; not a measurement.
{"film": "amorphous Ga–Zn oxide (Ga:Zn = 1:5)", "defect": "one added F", "series": "Added F atoms in amorphous Ga–Zn oxide (Ga:Zn = 1:5), from site to site", "method": "Plane-wave PAW DFT in our DFT code, at the one k-point (¼, ¼, ¼) and at the film's own fixed lattice. r²SCAN found the structures, with the middle of a smooth cutoff at 330 eV in the searches and then at 540 eV. HSE06, DD-PBE0 and HISS are single points at those structures, at 510 eV. DD-PBE0 has 1/ε∞ = 0.288 of exact exchange, by the film's calculated ε∞, and HISS is a double range-separated hybrid. An even number of electrons was relaxed without spin, and then tested for a lower magnetic state in r²SCAN, but not in the hybrids. \"HSE06, relaxed\" is no single point, but has each structure converged again in HSE06. At each charge DFT relaxed starting structures about the site. Where a first round of those gave a form of the wanted sort, with an even number of electrons, a learned potential proposed more. The lowest form of that sort was taken, which needn't be the lowest in the cell. Where hops were searched, it then settled, step by step, into any lower minimum that it reaches with its charge kept, either over less than 0.2 eV or, if that minimum is no hop away, by a way no higher than its lowest hop. The film wasn't annealed about it. Only the ion F⁻ was searched, between the film's atoms or in the place of an O that it pushes out. The first starts lay within about 3.5 Å of the chosen O, and were followed wherever they relaxed to. A formation energy has the Fermi level at the same method's conduction edge, counts F from ½F₂ at rest, and has Kumagai and Oba's correction for a charge's images. The edges are from a 2×2×2 mesh through Γ. Electrons that spread over more than a quarter of the atoms are the band's, and give no value. Atoms' charges and spins, lengths and harmonic wavenumbers are r²SCAN's, the last with all but the defect's own atoms held. A free energy adds the ideal gases, those atoms' modes and an O₂'s spin states, less the chosen O's three modes for each O of the film that those atoms include or replace, and no other change in the film's vibrations or edges. To see whether the glass itself had relaxed, each of r²SCAN's forms was undone and relaxed, which can miss a gain. A form one hop away wasn't, and may include one. It's the end of a hop that was recorded, and others may end lower. In, Ga and Zn count as bonded to O, F or N within 2.65, 2.35 and 2.5 Å, and to Cl within 0.35 more. Two anions are bonded within 2.1 Å, or 2.3 with Cl. A metal's count of O leaves out an added O₂. Its bond to O is broken or made if it passes that length by 0.15 Å on both sides. Coordinates are in Å from the middle of the defect's anions, or from the O that has most of a lone hole, as are a form's distances to the chosen site and to other forms. The film's change leaves out any atom that is added or taken out, with its bonds.", "film's_making": "The film is modelled by 7 cubic, periodic and stoichiometric cells of 150 atoms, with no surface and no hydrogen of their own. A learned potential cooled each from a melt, at 30 K/ps from 1,900 to 700 K, at no pressure. Most compositions were cooled more slowly, but those like this one then tend to crystallise. 1 more of this film's cells was dropped for beginning to crystallise. r²SCAN relaxed the cells to zero pressure, though a cube keeps a shear stress of about 1 GPa, and aged them: it put a vacancy (neutral, and +2) or a proton at each O, or a hydride beside each metal atom, relaxed, undid that and relaxed again, and kept any form that was over 0.04 eV lower with no O–O or metal–metal bond. A wider search can still find lower ones. A sputtered or ALD film isn't made so, and its structure may differ.", "known_errors": "At 30 sites of ten such defects in three compositions, r²SCAN's search was repeated with up to twice the starts and other random shakes. Of their 55 forms, 51 kept their energy within 0.05 eV. The other four differed by 0.3 to 0.5 eV (20 to 35% of r²SCAN's mean gap), two each way, so a search can miss a lower form. In cells four times as large, relaxed again in r²SCAN at the lower cutoff and with no new search, 55 formation energies moved by 0.13 eV, and 39 levels by 0.12 (root mean squares; both about 9% of that gap). Those of charged added O, of two holes and of two trapped electrons moved by up to 0.5. At the same structures, 16 r²SCAN levels differed in VASP by 0.04 eV, and 47 formation energies by 0.08 (root mean squares; 3 and 6% of that gap).", "lab_check": "No energy or level of this defect in an amorphous film was compared with a measurement, so those and their trends with composition are unchecked. In crystals, the enthalpies of making ZnF₂ and GaF₃ from their metals' oxides and F₂, with O₂ given off, were compared with measured ones, at 298 K and with r²SCAN's harmonic modes. HSE06's were 2.5% off (0.05 eV for each F; a root mean square), within our bar of 0.2 eV, r²SCAN's and DD-PBE0's 3%, and HISS's 6%. HSE06's gap of amorphous InGaZnO₄ is 21% under measured ones, and DD-PBE0's and HISS's are 8 to 9% over.", "cell": {"atoms": "Ga12 Zn60 O78", "side_Å": 12.24, "film's_density_g/cm³": 5.27}, "site": "cell 6, site 91, an O that was chosen at random, apart from its cell's others", "cell's_gap_eV": {"r²SCAN": 1.38, "HSE06": 2.57, "DD-PBE0": 3.63, "HISS": 3.46, "HSE06, relaxed": 2.59}, "calculated_static_permittivity_in_the_correction": 11.1, "charges": [{"charge": "−1", "starting_structures": "45", "it_is": "a fluoride ion", "its_anions": [{"atom": "F", "its_metals_(and_how_many_O_each_has)": "Ga at 1.99 Å (4 O), Zn at 2.13 Å (3 O), Zn at 2.19 Å (4 O)", "Bader_charge_e": -0.81}], "from_the_chosen_site_Å": 3.4, "film's_change": {"furthest_move": "O by 0.95 Å", "move_over_0.5_Å": "1 O", "bonds_broken": "2 Zn–O", "bonds_made": "1 Zn–O"}, "atoms_within_3.5_Å_xyz": "F 0.00 0.00 0.00; Ga -1.49 1.04 -0.82; Zn 0.91 -1.93 -0.01; Zn 1.46 0.75 1.45; O -0.17 2.21 -1.47; O 1.81 -1.25 1.57; O -2.25 1.22 0.97; O -1.88 -0.45 -1.95; O -0.83 -2.66 -0.07; O 2.06 1.94 0.11; Zn 1.68 1.56 -1.85; Zn 0.32 -1.39 2.89; O 0.42 1.03 3.02; O 1.52 -0.08 -2.87; Zn -1.46 0.83 2.79; Zn -0.30 -0.69 -3.21; Zn -2.09 -2.30 1.28; O -1.66 -1.12 2.81; Zn 0.76 3.38 -0.10", "its_own_atoms'_wavenumbers_cm⁻¹": [382, 278, 169], "formation_energy_eV": {"r²SCAN": -3.19, "HSE06": -3.19, "DD-PBE0": -3.7, "HISS": -3.81, "HSE06, relaxed": -3.2}, "of_which_the_images'_correction_in_r²SCAN_eV": 0.13, "to_add_for_a_free_energy_eV": {"against": "1 bar of F₂", "100 °C": 0.32, "250 °C": 0.44}}], "note_on_the_runs": "A run of rough relaxations has up to four, with the time of all and the steps of the longest.", "run_times": ["rough r²SCAN relaxations of a search, in our DFT code, 14 runs (150 to 151 atoms): 62 to 902 s each on 4 vCPUs (AMD EPYC, Intel Xeon).", "relaxations with a learned potential, and not DFT (151 atoms): 7 s on one shared H100.", "r²SCAN relaxation and single point, in our DFT code, 2 runs (150 to 151 atoms): 131 to 641 s each on 8 vCPUs (AMD EPYC, Intel Xeon).", "single points in HSE06, DD-PBE0, HISS, with the search for lower states, in our DFT code, 2 runs (150 to 151 atoms): 50 to 67 s each on one H100.", "HSE06 relaxation and single point, in our DFT code, 2 runs (150 to 151 atoms): 18 to 19 s each on one H100.", "r²SCAN force constants by finite differences, in our DFT code, 2 runs (150 to 151 atoms): 116 to 201 s each on 8 vCPUs (AMD EPYC).", "the molecule F₂ in each method, with its modes, in our DFT code (2 atoms): 238 s on 8 vCPUs (AMD EPYC 9755).", "single points in r²SCAN, HSE06, DD-PBE0, HISS, with the search for lower states, in our DFT code (150 atoms): 99 s on one H100.", "single points in HSE06, with the search for lower states, in our DFT code (150 atoms): 33 s on one H100."]}